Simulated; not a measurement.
{"formula": "La7In", "space_group": "Fm-3m", "property": "orbital make-up of the electronic states", "method": {"name": "r²SCAN, with Löwdin's projections of the states", "program": "our DFT code", "known_error": "In our tests on 61 crystals, our DFT code and VASP agreed within 0.05 eV on a centre and 1 point on a share nine times in ten, but another choice of orbitals often changes a share by 10 to 60% of itself, and typically moves a centre by 0.1 eV, or by 0.3 for an early metal's d and 0.7 for a metal's p."}, "notes": ["Our DFT code projects the states on free atoms' orbitals, made orthogonal by Löwdin's method, and our own script averages over energy, so counts and shares are approximate.", "A shell's centre is the mean energy of the middle 80% of its filled states, over all its element's atoms, and its marks are the means around their 10% and 90% points. Its count includes its share of the bonds, so a formally empty shell has one too.", "Energies are from the Fermi level, and states are counted down to −12 eV, or −17 for La 5d, In 5s and In 5p. A shell may have gaps between its marks, so its centre is a mean and needn't be a level. Weight in a distant band can pull a mark far out, and the centre too.", "Densities of states are of both spins, and are converged to about 5%, except beside narrow peaks and in dips. Those at the Fermi level are averaged over about 0.1 eV, so beside a steep edge they take in its tail.", "The rest of the states lies in shells that aren't named, such as most elements' outer s, or in no orbital, as between the atoms. Most metals' empty p shells aren't projected on, so their neighbours' counts and shares take in part of that weight.", "The d shell of La is wide enough to take in part of the neighbours' states, so its weight in the filled states and at the Fermi level can be too high.", "The f shell of La is empty in the free atom, so its count is mixed in from other states, and its weight in the filled states and at the Fermi level depends much on the projection.", "These states are calculated without spin–orbit coupling, which would split In 5p."], "structure": {"cell": {"a": 10.298}, "sites": [["La", "4a", 0, 0, 0], ["La", "24d", 0, 0.25, 0.25], ["In", "4b", 0.5, 0.5, 0.5]], "relaxed_in": "r²SCAN", "starting_structure": "a calculated one from the Alexandria database"}, "values": {"filled_shells": {"La 5d": {"electrons_per_atom": 2.3, "centre_eV": -0.98, "lower_mark_eV": -2.2, "upper_mark_eV": -0.2}, "La 4f": {"electrons_per_atom": 0.1, "centre_eV": -0.61, "lower_mark_eV": -1.5, "upper_mark_eV": -0.1}, "In 5s": {"electrons_per_atom": 1.2, "centre_eV": -5.29, "lower_mark_eV": -5.6, "upper_mark_eV": -4.6}, "In 5p": {"electrons_per_atom": 2.0, "centre_eV": -1.44, "lower_mark_eV": -2.1, "upper_mark_eV": -0.5}}, "states_at_the_fermi_level_per_eV_per_atom": 1.2, "mean_states_per_eV_per_atom_in_ranges_from_the_fermi_level": {"−1.5 to 0 eV": 1.37, "−0.3 to 0 eV": 1.35, "0 to 0.3 eV": 1.55, "0 to 1.5 eV": 1.51}, "shares_at_the_fermi_level_percent": {"La 5d": 74, "La 4f": 9, "In 5p": 8, "In 5s": 1, "the rest": 8}, "states_at_the_fermi_level_per_eV_per_atom_of_its_element": {"La 5d": 1.01, "La 4f": 0.13, "In 5s": 0.058, "In 5p": 0.76}}, "ground_state": {"method": "r²SCAN", "program": "our DFT code", "energy_above_hull_meV_per_atom": 47, "magnetic_order": "none"}, "notes_on_the_results": {"notes": ["Within 1.5 eV of the Fermi level the density of states, per eV and atom and averaged over about 0.1 eV, is highest (2.00) at +0.25 eV. Within 1.5 eV of the Fermi level it is lowest (0.96) at −0.55 eV."]}, "run_times": {"this_property": ["Our DFT code, r²SCAN single point with density of states (8 atoms, 6×6×6 k-mesh, 11×11×11 k-mesh for the density of states): 25 s on 4 vCPUs (AMD EPYC)."]}}